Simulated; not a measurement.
{"formula": "RbSnH", "space_group": "P2_1/m", "property": "relaxed structure and formation energy", "method": {"name": "r²SCAN+rVV10", "program": "dft", "known_error": "On layered crystals in our tests, it missed measured formation enthalpies by 0.08 eV per atom and volumes by 1.9% on average. Its competing phases and elements may have used any of our builds. Put on one zero, their energies agreed within 0.13 meV per atom in nine of ten, but about one magnetic run in fifty ended in another state."}, "notes": ["A learned potential took the relaxation's first steps, and DFT finished it. No distortion of lower symmetry was looked for, except any that an order of spins or orbitals brings, so the crystal may be unstable against one.", "The values with spin–orbit coupling rest on a further run, with no atom moved. All the others leave it out.", "The hull is built from a list of measured and predicted phases of these elements, in the same method. Most of those were relaxed by a learned potential and then loosely by DFT, which in a few left the potential's cell as it was.", "The formation energy leaves out zero-point energy, which matters with so much hydrogen.", "The formation energy is relative to bcc Rb, grey Sn and H₂ molecules.", "Our list of phases has no other structure of this formula, so none was compared."], "caution": "Some of these results are doubtful; see the notes after them.", "structure": {"cell": {"a": 5.574, "b": 4.652, "c": 7.41, "beta": 111.82}, "sites": [["Rb", "2e", 0.1607, 0.25, 0.29], ["Sn", "2e", 0.4175, 0.25, 0.8652], ["H", "2e", 0.1045, 0.25, 0.8854]], "relaxed_in": "r²SCAN+rVV10", "before_relaxation": {"source": "a calculated one from the Alexandria database", "space_group": "P2_1/m", "cell": {"a": 5.711, "b": 4.704, "c": 7.439, "beta": 112.35}, "sites": [["Rb", "2e", 0.1611, 0.25, 0.2884], ["Sn", "2e", 0.4211, 0.25, 0.8629], ["H", "2e", 0.1093, 0.25, 0.8781]]}}, "values": {"formation_energy_eV_per_atom": -0.278, "energy_above_hull_meV_per_atom": 0, "cohesive_energy_eV_per_atom": 2.49, "band_gap_eV": 0.77, "gap_is_direct": false, "least_direct_gap_eV": 0.8, "density_g_per_cm3": 3.82, "volume_Å3_per_atom": 29.73, "magnetic_order": "none", "formation_energy_with_spin_orbit_eV_per_atom": -0.278, "band_gap_with_spin_orbit_eV": 0.73, "least_direct_gap_with_spin_orbit_eV": 0.76, "dimensions_of_bonding": 2, "is_polar": false, "nearest_neighbours_Å": {"Sn–H": 1.81, "Rb–H": 2.8}, "neighbours": {"Rb": "3 H (2 at 2.80 and 1 at 2.90 Å) and 4 Sn (2 at 3.78 and 2 at 3.79 Å)", "Sn": "1 H at 1.81 Å, 2 Sn at 2.98 Å (Sn–Sn–Sn 103°) and 4 Rb (2 at 3.78 and 2 at 3.79 Å)", "H": "1 Sn at 1.81 Å and 3 Rb (2 at 2.80 and 1 at 2.90 Å) [HSnRb₃ tetrahedron]"}, "lowest_mixture_of_other_formulas": [{"formula": "RbSn", "space_group": "I4_1/acd", "share_of_atoms": 0.667, "formation_energy_eV_per_atom": -0.387, "structure_is_from": "the Materials Project"}, {"formula": "H2", "space_group": "I4/mmm", "share_of_atoms": 0.333, "formation_energy_eV_per_atom": -0.004, "structure_is_from": "the Materials Project"}], "energy_above_that_mixture_meV_per_atom": -19}, "notes_on_the_results": {"notes": ["The strongest bonds, judged by their lengths, form layers, and the shortest contact between those is Rb–Sn at 3.96 Å.", "The relaxed crystal is itself among the listed phases, one from Alexandria.", "No moments survive from a start with parallel spins.", "The band gap is indirect, from a point near k = (0.3, 0, 0.3) to the zone-boundary point k = (0, 0, 0.5). The least direct gap lies at a point near k = (0.17, 0, 0.38). Here k is in the reciprocal axes of the conventional cell.", "At its size, the gap in r²SCAN+rVV10 is typically 20 to 40% too narrow, by our tests, and can be under half the real one."]}, "run_times": {"relaxation_and_ground_state": ["The learned potential PET-MAD, first guess at the structure, which DFT may not use (6 atoms): 9 s on 4 vCPUs (Intel Xeon).", "r²SCAN+rVV10 single point, 3 runs (6 atoms): from 5 s (54 k-points, spin-polarised) to 28 s (216 k-points) on 4 vCPUs, summing to 38 s.", "r²SCAN+rVV10 relaxation (6 atoms, 96 k-points, 7 steps): 23 s on 4 vCPUs (Intel Xeon Platinum 8259CL).", "r²SCAN+rVV10 single point with band energies, 3 runs (6 atoms, 144 k-points): from 6 s (bands at 30 k-points) to 24 s (bands at 214 k-points) on 4 vCPUs, summing to 38 s.", "r²SCAN+rVV10+SOC single point with band energies (6 atoms, 72 k-points, bands at 16 k-points): 5 s on 16 vCPUs (AMD EPYC).", "Together these used 8.5 vCPU-minutes."]}}